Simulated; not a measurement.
{"formula": "LiNi2O4", "space_group": "Imma", "property": "refractive index and optical absorption", "method": {"name": "r²SCAN+U by independent particles, moved to HSE06's gap, without excitons, local fields, phonons or spin–orbit coupling", "program": "dft", "known_error": "We have no test on magnets, and in our tests on 54 other crystals with direct gaps over 1.2 eV, it missed the refractive index measured below the gap by 3% on average."}, "notes": ["HSE06 can hold up moments and open a false gap in a compound that is really a metal, as many with one d electron or a mixed valence are.", "The onsets share the error of HSE06's gap. In our tests on 44 magnetic insulators of 3d metals, HSE06 missed the measured gap, mostly an edge of absorption, by 0.7 eV on average, and was usually too wide.", "Coordinates of k are in the reciprocal axes of the conventional cell.", "The remaining notes are on the crystal's structure and ground state.", "In our tests on oxides, the gap in r²SCAN with a U missed measured ones by 0.5 eV on average, and was about as often too wide as too narrow.", "r²SCAN+U can choose the wrong magnetic order, or give one to a crystal that really has none."], "caution": "Some of these results are doubtful; see the notes after them.", "values": {"refractive_index_at_long_wavelengths": 2.57, "electronic_permittivity": 6.58, "refractive_index_at_589_nm": 2.86, "refractive_index_at_589_nm_by_polarisation": {"along a": 2.83, "along b": 2.93, "along c": 2.82}, "birefringence_at_long_wavelengths": 0.175, "birefringence_at_589_nm": 0.111, "abbe_number": null, "onset_of_direct_absorption_at_1_per_μm_eV": 2.43, "onset_above_band_gap_eV": 0.63, "onset_of_direct_absorption_at_10_per_μm_eV": 2.47, "direct_absorption_at_589_nm_per_μm": 0, "efficiency_of_an_ideal_solar_cell_0.5_μm_thick_by_direct_absorption_percent": 9.6}, "structure": {"cell": {"a": 5.569, "b": 5.575, "c": 8.325}, "sites": [["Li", "4e", 0, 0.25, 0.6379], ["Ni", "4a", 0, 0, 0], ["Ni", "4c", 0.25, 0.25, 0.25], ["O", "8h", 0, 0.0256, 0.2238], ["O", "8i", 0.2223, 0.25, 0.0009]], "relaxed_in": "r²SCAN+U (U = 2.4 eV on Ni)", "starting_structure": "a calculated one from the Materials Project"}, "ground_state": {"method": "r²SCAN+U", "program": "dft", "energy_above_hull_meV_per_atom": 0, "magnetic_order": "ferromagnetic"}, "notes_on_the_results": {"notes": ["Every transition is moved up by 1.58 eV, which makes the least direct gap 2.43 eV, as in HSE06. The band gap in HSE06 is 1.81 eV, and without phonons nothing is absorbed between the two.", "The transition across r²SCAN+U's least direct gap, at a point near k = (0.41, 0.36, 0.42), is weak: its Kane energy 2|p|²/m is 0.09 eV, as a mean over polarisations (0.01 along a, 0.00 along b and 0.26 along c). The first transition at that point whose mean Kane energy is 1 eV or more lies 2.12 eV higher. But absorption is strong just above that gap, so the transition across the least direct gap doesn't describe the edge.", "The polarisations' onsets lie close together: their spread, from where one reaches 1 per μm to where all do, is 0.01 eV.", "Up to 9 eV, the mean ε₂, smoothed by 0.1 eV, has peaks of 2.7 at 2.6 eV, 13 at 4.5 eV and 2.8 at 8.6 eV.", "The mean index rises by 0.2414 from 656 to 486 nm, for an Abbe number of 7.7, which doesn't count, since the crystal absorbs at or near those wavelengths.", "Sunlight (AM1.5G) offers 19.5 mA/cm² above the band gap of 1.81 eV, of which a film 500 nm thick on a mirror, with no reflection at its front, absorbs 7.0 by direct transitions. With only the radiative loss of a perfect absorber with that gap, a film's efficiency would be 9.6%. With so indirect a gap a real film also absorbs with a phonon's help, as silicon does, and could be far more efficient. That is as uncertain as the absorption near the edge.", "The shift exceeds the gap that it corrects, so the strength of the absorption near the edge is uncertain. Where that absorption is strong, the index is uncertain too, even at long wavelengths. In a magnet one shift for all transitions is crude, and those within an ion's own shell, which colour many such crystals, are missing.", "The remaining notes are on the crystal's structure and ground state.", "The crystal's relaxation began in space group P-1 with 14 atoms in the primitive cell, and ended within 0.03 Å of the higher symmetry of space group Imma."]}, "run_times": {"this_property": ["HSE06 single point with band energies (14 atoms, 48 k-points, bands at 6 k-points, spin-polarised): 42 s on 16 vCPUs (Intel Xeon).", "r²SCAN+U single point with independent-particle optics (14 atoms, 300 k-points, 150-point k-mesh for the optics, 118 bands, k·p interpolation between the k-points, spin-polarised): 83 s on 16 vCPUs (Intel Xeon).", "r²SCAN+U single point with independent-particle optics (14 atoms, 300 k-points, 1 k-point for the optics, 38 empty bands, spin-polarised): 24 s on 16 vCPUs (Intel Xeon).", "Together these used 40 vCPU-minutes."]}}